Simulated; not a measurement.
{"material": "amorphous Zn₄₀Al₃₁Ga₂₉ oxide", "nominal_atomic_percent": {"Al": 13.48, "Ga": 12.61, "O": 56.52, "Zn": 17.39}, "how_its_cells_were_made": "The learned potential PET-MAD-S 1.6 cooled 6 melts of about 100 atoms (starting temperature 3200 to 3500 K) at 69 to 76 K/ps, with its pressure corrected to DFT's, to 45% of their starting temperature, and then to 300 K in a few ps. VASP, in r²SCAN+rVV10 without spin, then relaxed each glass's atoms and volume at 0 K. Springs kept the hot anions from pairing. So fast a quench leaves more disorder than a real glass has, and the composition may really crystallise or unmix.", "cell": "Number 3 of 6. One cell's values scatter about the glass's.", "atoms_in_the_cell": {"Al": 13, "Ga": 13, "O": 56, "Zn": 17}, "structure": {"method": "A learned potential's quench, last relaxed in r²SCAN+rVV10 by our DFT code.", "cubic_cell_side_angstrom": 10.657, "positions_angstrom": {"Al": [[6.36, 2.92, 0.75], [2.61, 9.76, 0.42], [3.91, 5.78, 6.32], [10.55, 2.09, 7.28], [10.63, 7.69, 8.85], [6.81, 10.63, 5.37], [0.13, 4.9, 7.88], [6.6, 5.49, 4.8], [2.48, 5.55, 9.37], [7.77, 2.87, 6.3], [3.7, 8.2, 8.55], [1.89, 10.34, 3.27], [2.01, 5.85, 3.89]], "Ga": [[9.27, 1.9, 1.12], [7.18, 2.77, 3.58], [5.91, 8.06, 6.2], [9.69, 1.03, 4.3], [4.92, 2.3, 5.82], [10.61, 8.31, 3.97], [1.5, 10.0, 7.98], [8.12, 6.01, 7.43], [2.79, 3.09, 7.75], [10.15, 9.4, 1.08], [8.41, 3.58, 9.17], [5.37, 8.23, 0.16], [3.63, 2.46, 10.38]], "O": [[10.4, 2.11, 5.56], [4.59, 7.23, 7.23], [10.32, 8.06, 10.53], [6.17, 3.1, 6.88], [7.98, 2.75, 0.06], [5.32, 0.49, 6.17], [1.25, 9.8, 1.63], [1.53, 5.88, 0.32], [7.81, 1.45, 5.24], [9.47, 4.98, 6.74], [0.09, 8.89, 7.58], [6.29, 6.6, 0.05], [6.97, 6.55, 3.48], [3.37, 5.66, 2.81], [1.04, 1.24, 3.45], [2.17, 9.02, 9.5], [1.52, 9.18, 4.48], [2.53, 6.46, 5.47], [4.94, 5.03, 5.08], [0.82, 0.96, 8.13], [6.49, 3.96, 2.2], [9.6, 9.92, 4.66], [8.92, 7.23, 8.49], [7.29, 9.27, 6.41], [3.6, 10.5, 3.15], [3.48, 4.87, 7.78], [6.83, 10.06, 3.71], [3.5, 2.91, 1.77], [3.09, 9.39, 7.22], [9.45, 8.38, 2.45], [7.75, 4.08, 4.85], [8.92, 5.66, 1.02], [8.74, 1.97, 2.91], [9.67, 7.25, 5.14], [1.07, 6.3, 8.4], [6.97, 6.51, 6.18], [5.2, 3.54, 10.29], [10.01, 4.43, 9.37], [0.91, 4.5, 4.19], [0.99, 3.51, 7.35], [2.94, 0.82, 0.39], [1.0, 6.98, 2.96], [5.0, 9.2, 9.25], [2.37, 3.75, 9.72], [6.05, 1.35, 1.38], [8.83, 2.48, 7.71], [6.36, 8.85, 1.56], [3.12, 2.63, 5.92], [3.71, 8.51, 1.11], [5.38, 2.43, 3.99], [4.82, 8.31, 4.77], [3.78, 1.76, 8.58], [0.24, 2.53, 0.88], [8.97, 0.11, 0.84], [3.78, 6.7, 9.64], [7.28, 4.98, 8.74]], "Zn": [[0.64, 4.18, 0.16], [1.81, 1.96, 1.76], [4.48, 1.35, 2.51], [7.67, 8.31, 3.24], [2.84, 6.8, 1.39], [10.51, 6.61, 1.42], [5.36, 5.3, 9.42], [3.0, 8.43, 5.44], [1.48, 2.75, 4.83], [4.57, 0.13, 7.93], [7.22, 10.56, 1.75], [7.16, 5.78, 1.77], [5.0, 9.14, 3.06], [9.24, 8.84, 6.33], [8.24, 6.58, 10.17], [4.47, 4.15, 3.06], [10.05, 5.39, 4.92]]}}, "density": {"method": "The volume that VASP's r²SCAN+rVV10 gave after the learned potential's quench.", "known_error": "It was 4% from the measured density (root mean square) in 45 oxide glasses and dense films.", "g_per_cm3": 4.48}, "thermal_conductivity": {"method": "Calculated by the harmonic theory of Allen and Feldman, in r²SCAN+rVV10 without spin, by our plane-wave PAW DFT code. That relaxed the cell's atoms again at its volume, to 0.003 eV/Å, and found its force constants by perturbation theory, at 500 eV and Γ. They were interpolated to 4×4×4 wavevectors, with the long-ranged forces of the Born charges. A mode's diffusivity sums its couplings to the others by the heat flux, and we gave that sum's delta function a Gaussian's standard deviation of 1.2 meV, which is four spacings of the lower half of the modes. The modes have Bose–Einstein statistics, and the structure is frozen at every temperature. Anharmonicity, the long free paths of sound waves, any electrons' heat and a film's interfaces are left out.", "known_error": "It usually reads low, and it failed its check on films. For about 55 bulk oxide glasses at room temperature, it gave a median 0.8 of the measured value, and 0.65 to 1.1 for eight in ten. About a quarter of those were measured as diffusivities, which we multiplied by our own heat capacities. For 19 oxide and nitride films the median was 0.8 too, but that range was 0.5 to 1.6, and it predicted the changes between one laboratory's films no better than assuming none. In–Zn and In–Ga–Zn oxides read 0.45 to 0.75, and no oxide of Hf or Zr could be checked. Other temperatures are nearly unchecked, and the cold values can be much lower still, as Si₃N₄'s was at 100 K.", "at_300_k_w_per_m_k": 0.789, "along_x_y_and_z_at_300_k_w_per_m_k": [0.827, 0.807, 0.734], "by_temperature_w_per_m_k": {"100 K": 0.424, "150 K": 0.571, "200 K": 0.67, "250 K": 0.74, "300 K": 0.789, "400 K": 0.852, "500 K": 0.888, "600 K": 0.909}}, "dielectric_response": {"method": "Perturbation theory in r²SCAN+rVV10 by our DFT code, on a shifted 2×2×2 mesh, with the ions' part from the harmonic modes at Γ. One soft mode can dominate that part in a cell.", "known_error": "These weren't themselves checked against measurements. In 356 oxide cells both constants were a median 2% above those of a method in VASP, whose static constant erred by about 25% against measured oxides. That one was 1.6 to 1.8 times too high for five of nine films with much La or Zr, and only 0.4 to 0.6 of the four highest measured constants, those of Nb₂O₅, SrTa₂O₆, LaLuO₃ and a bismuth borate.", "electronic_dielectric_constant": 3.31, "static_dielectric_constant": 12.1, "mean_born_charges_e": {"Al": 2.68, "Ga": 2.85, "O": -1.92, "Zn": 2.09}}, "run_times": ["r²SCAN+rVV10 relaxation, perturbation theory with a field and Allen–Feldman sums in our DFT code (99 atoms): 476 s on 16 vCPUs (AMD EPYC)."]}